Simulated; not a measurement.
{"material": "ZrO2 with La on 12.5% of the cation sites, Ge on 6.25% of the cation sites and compensating vacancies on 3.12% of the O sites, stress-free", "wanted": "its permittivity, stiffness and piezoelectric constants", "series": ["Fluorite oxides with 4 La on cation sites, 2 Ge on cation sites and 2 anion vacancies, in a cell of 32 formula units, stress-free: the host changes", "ZrO2 with 4 X on cation sites, 2 Ge on cation sites and 2 anion vacancies, in a cell of 32 formula units, stress-free: the element X changes", "ZrO2 with 4 La on cation sites, 2 X on cation sites and 2 anion vacancies, in a cell of 32 formula units, stress-free: the element X changes", "ZrO2 with 2n La on cation sites, n Ge on cation sites and n anion vacancies, in a cell of 32 formula units, stress-free: the number n changes"], "method": "Plane-wave PAW DFT in our DFT code, at 0 K, in a neutral periodic cell of 32 formula units, Zr26La4Ge2O62, with a smooth cutoff centred at 570 eV (510 in HSE06). Structures were searched with the learned potential PET-MAD, and relaxed on the forces of r²SCAN+rVV10. The cations are in one fixed quasi-random arrangement. Vacancies and guest anions are on the lowest sites that a search of each stress-free phase found. The search for the tetragonal phase leans against forms in which Hf and Zr lose their eighth bond, so such a form can lie lower. The cell's edges are relaxed and its angles held, but for the monoclinic one. Values in r²SCAN, PBEsol, LDA and HSE06 are each relaxed again in that functional, on its own lattice. Gaps are between the last filled and the first empty level on four k-points that include Γ, after a search for lower electronic states. Optical permittivities and Born charges are by perturbation theory, on k-points that our DFT code refines. The ions' harmonic response, the stiffness and the Berry phases are by finite differences on the k-point (¼, ¼, ¼), and in HSE06 on those four points.", "definitions": "Permittivities are relative and at fixed strain, stiffnesses are at fixed field, and piezoelectric constants are the proper ones. All are those of one domain, with no part from moving walls, hopping defects or a change of phase. Axes 1, 2 and 3 are x, y and z, which lie along or near each cell's a, b and c. In the polar phase a is the long axis, and c points along the polarisation as counted from the fluorite structure. The tetragonal phase has a cell like the fluorite's, and its fourfold axis is that of its largest shift, which is usually a. d33f is along c, with the plane across it clamped. A mean is a third of the trace. The effective polar frequency is that at which one vibration with all the Born charges' strength would give the ions' part of the permittivity. The shifts are means along axis 3, for a field or a strain along it, and linearity is tested only there. Coordinations are Hoppe's effective ones.", "known_errors": ["Mean errors of r²SCAN+rVV10 against measurements at room temperature, with marks that were set beforehand: monoclinic and polar fluorites' static permittivity, 17% on 4 values (mark 25%); bulk yttria-stabilised zirconia's static permittivity, 21% on 4 values (mark 20%) and 44% on 1 change with doping, which misses; doped tetragonal and cubic films' static permittivity, 41% on 6 values (mark 25%), which misses; yttria-stabilised zirconia's optical permittivity, 9% on 1 value (mark 10%).", "For HfO2 and its alloys alone, the sizes were off by these amounts: static permittivity −31 to +145% (8 values).", "For ZrO2 and its alloys alone, the sizes were off by these amounts: static permittivity −11 to +27% (6 values); optical permittivity +9% (1 value).", "Laboratories differ by up to about half on these permittivities. Stiffnesses, piezoelectric constants, strained films and uncompensated vacancies weren't checked against measurements.", "Against denser k-meshes, in one or two doped cells, the semilocal permittivities, stiffnesses and e33 moved by 0.2% at most, and the shears' e by under 2%, but the one k-point splits tetragonal HfO2's two equal principal values by up to 6%.", "In 16 polar cells VASP, along our DFT code's patterns of shifts, differed on average by 2.9% in the ions' part of ε33, 3.7% in e33 and 0.6% in C33.", "In 3 doped hafnias, the standard deviation between two or three quasi-random arrangements was 0 to 2% in the monoclinic phase's mean static permittivity, 1 to 5% in the polar one's, 18 to 39% in the tetragonal one's and 7 to 43% in e33.", "In 5 doped zirconias, the standard deviation between two or three quasi-random arrangements was 0 to 1% in the monoclinic phase's mean static permittivity, 1 to 10% in the polar one's, 2 to 7% in the tetragonal one's and 3 to 32% in e33."], "doubts": ["Some of these results are doubtful; see the notes after them."], "phases": {"polar orthorhombic (Pca2₁)": {"mean_static_permittivity": {"r²SCAN+rVV10": 26.8, "r²SCAN": 27.2, "PBEsol": 28.3, "HSE06": 26.4}, "static_permittivity_11_22_33": {"r²SCAN+rVV10": [22.4, 27.8, 30.2], "r²SCAN": [22.8, 28.5, 30.3], "PBEsol": [24.1, 29.4, 31.3], "HSE06": [22.1, 27.6, 29.3]}, "mean_optical_permittivity": {"r²SCAN+rVV10": 4.85, "r²SCAN": 4.82, "PBEsol": 5.3, "HSE06": 4.48}, "e33_C_per_m2": {"r²SCAN+rVV10": -0.63, "r²SCAN": -0.61, "PBEsol": -0.79, "HSE06": -0.66}, "e31_C_per_m2": {"r²SCAN+rVV10": -0.67, "r²SCAN": -1.06, "PBEsol": -1.11, "HSE06": -1.34}, "e32_C_per_m2": {"r²SCAN+rVV10": -0.76, "r²SCAN": -0.78, "PBEsol": -0.89, "HSE06": -0.81}, "e15_C_per_m2": {"r²SCAN+rVV10": 0.1, "r²SCAN": 0.02, "PBEsol": 0.03, "HSE06": -0.04}, "e24_C_per_m2": {"r²SCAN+rVV10": 1.01, "r²SCAN": 0.91, "PBEsol": 0.97, "HSE06": 0.8}, "d33_pm_per_V": {"r²SCAN+rVV10": -1.2, "r²SCAN": -0.7, "PBEsol": -1.3, "HSE06": -0.6}, "d31_pm_per_V": {"r²SCAN+rVV10": -0.9, "r²SCAN": -3.3, "PBEsol": -4.1, "HSE06": -5.0}, "d32_pm_per_V": {"r²SCAN+rVV10": -1.5, "r²SCAN": -1.0, "PBEsol": -1.1, "HSE06": -0.6}, "d15_pm_per_V": {"r²SCAN+rVV10": 2.0, "r²SCAN": 0.3, "PBEsol": -0.6, "HSE06": -0.9}, "d24_pm_per_V": {"r²SCAN+rVV10": 19.1, "r²SCAN": 17.1, "PBEsol": 19.1, "HSE06": 14.4}, "d33f_pm_per_V": {"r²SCAN+rVV10": -2.01, "r²SCAN": -2.0, "PBEsol": -2.58, "HSE06": -2.11}, "C11_C22_C33_GPa": {"r²SCAN+rVV10": [240, 330, 326], "r²SCAN": [231, 326, 326], "PBEsol": [210, 313, 311], "HSE06": [224, 333, 335]}, "C23_C13_C12_GPa": {"r²SCAN+rVV10": [120, 85, 110], "r²SCAN": [120, 85, 106], "PBEsol": [111, 71, 95], "HSE06": [120, 81, 102]}, "C44_C55_C66_GPa": {"r²SCAN+rVV10": [56, 49, 77], "r²SCAN": [57, 47, 73], "PBEsol": [54, 39, 73], "HSE06": [60, 46, 72]}, "Hill_bulk_and_shear_moduli_GPa": {"r²SCAN+rVV10": [166, 71], "r²SCAN": [164, 70], "PBEsol": [146, 64], "HSE06": [162, 71]}, "gap_eV": {"r²SCAN+rVV10": 3.87, "r²SCAN": 3.91, "PBEsol": 3.22, "HSE06": 5.09}, "lattice_constants_A": {"r²SCAN+rVV10": [5.322, 5.144, 5.16], "r²SCAN": [5.349, 5.154, 5.174], "PBEsol": [5.3, 5.133, 5.149], "HSE06": [5.34, 5.138, 5.161]}, "no_value": {"LDA": "It distorted past our own limits for counting it as that phase, or changed its variant. It ended 0.31 Å rms from the pure polar phase, with 6 atoms over 0.7 Å from its sites, and 29% of the way to the tetragonal phase."}, "what_explains_them_in_r²SCAN+rVV10": {"volume_per_cation_site_A3": 35.31, "density_g_per_cm3": 5.973, "by_element": {"La": {"coordination": 6.8, "bond_A": 2.413, "bader_charge_e": 2.16, "mean_born_charge_e": 4.29, "shift_against_O_pm_per_MV_per_cm": 1.38, "shift_against_O_pm_per_percent_of_strain": -0.88}, "Zr": {"coordination": 6.3, "bond_A": 2.134, "bader_charge_e": 2.68, "mean_born_charge_e": 5.32, "shift_against_O_pm_per_MV_per_cm": 1.17, "shift_against_O_pm_per_percent_of_strain": -0.48}, "Ge": {"coordination": 4.4, "bond_A": 1.825, "bader_charge_e": 2.46, "mean_born_charge_e": 3.86, "shift_against_O_pm_per_MV_per_cm": 0.9, "shift_against_O_pm_per_percent_of_strain": -1.32}, "O": {"coordination": 2.9, "bond_A": 2.109, "bader_charge_e": -1.34, "mean_born_charge_e": -2.63}}, "largest_shear_stress_that_the_held_shape_leaves_GPa": 1.0, "anions'_mean_polar_shift_A": 0.204, "vacancies'_and_guest_anions'_sites": [{"what": "anion vacancy", "bonded_sites": ["Ge", "Ge", "Zr"], "nearest_dopant_A": 2.1, "nearest_vacancy_A": 5.2}, {"what": "anion vacancy", "bonded_sites": ["La", "Zr", "Zr", "Zr"], "nearest_dopant_A": 2.2, "nearest_vacancy_A": 5.2}], "effective_polar_frequency_per_cm": 276, "ions'_part_of_the_permittivity_33": {"linear": 25.4, "between fields of ±1 MV/cm": 25.5}, "with_the_ions_clamped": {"e33_C_per_m2": 0.46, "C33_GPa": 398}, "ions'_part_of_e33_C_per_m2": {"linear": -1.1, "between strains of ±0.5%": -1.1}}}, "tetragonal (P4₂/nmc)": {"mean_static_permittivity": {"r²SCAN+rVV10": 32.7, "r²SCAN": 35.1, "PBEsol": 34.8, "LDA": 32.4, "HSE06": 30.6}, "static_permittivity's_principal_values": {"r²SCAN+rVV10": [28.9, 32.2, 36.9], "r²SCAN": [29.9, 35.7, 39.6], "PBEsol": [30.4, 33.2, 40.9], "LDA": [27.9, 29.5, 39.9], "HSE06": [25.2, 28.6, 37.9]}, "mean_optical_permittivity": {"r²SCAN+rVV10": 4.92, "r²SCAN": 4.89, "PBEsol": 5.37, "LDA": 5.36, "HSE06": 4.54}, "Hill_bulk_and_shear_moduli_GPa": {"r²SCAN+rVV10": [191, 55]}, "gap_eV": {"r²SCAN+rVV10": 4.22, "r²SCAN": 4.24, "PBEsol": 3.74, "LDA": 3.75, "HSE06": 5.39}, "lattice_constants_A": {"r²SCAN+rVV10": [5.191, 5.195, 5.144], "r²SCAN": [5.21, 5.205, 5.161], "PBEsol": [5.174, 5.18, 5.13], "LDA": [5.129, 5.139, 5.088], "HSE06": [5.202, 5.179, 5.157]}, "share_of_Hf_and_Zr_with_eight_bonds_of_those_that_vacancies_allow": {"r²SCAN+rVV10": 0.51, "r²SCAN": 0.46, "PBEsol": 0.51, "LDA": 0.62, "HSE06": 0.21}, "what_explains_them_in_r²SCAN+rVV10": {"volume_per_cation_site_A3": 34.68, "density_g_per_cm3": 6.082, "by_element": {"La": {"coordination": 7.6, "bond_A": 2.435, "bader_charge_e": 2.15, "mean_born_charge_e": 4.23, "shift_against_O_pm_per_MV_per_cm": 1.26}, "Zr": {"coordination": 6.6, "bond_A": 2.151, "bader_charge_e": 2.69, "mean_born_charge_e": 5.38, "shift_against_O_pm_per_MV_per_cm": 1.37}, "Ge": {"coordination": 4.0, "bond_A": 1.786, "bader_charge_e": 2.49, "mean_born_charge_e": 3.87, "shift_against_O_pm_per_MV_per_cm": 0.75}, "O": {"coordination": 3.0, "bond_A": 2.122, "bader_charge_e": -1.35, "mean_born_charge_e": -2.65}}, "largest_shear_stress_that_the_held_shape_leaves_GPa": 0.6, "anions'_mean_tetragonal_shift_along_a_b_c_A": [0.16, 0.15, 0.01], "vacancies'_and_guest_anions'_sites": [{"what": "anion vacancy", "bonded_sites": ["Zr", "Zr", "Zr", "Zr"], "nearest_dopant_A": 4.2, "nearest_vacancy_A": 6.6}, {"what": "anion vacancy", "bonded_sites": ["Zr", "Zr", "Zr", "Zr"], "nearest_dopant_A": 4.4, "nearest_vacancy_A": 6.6}], "effective_polar_frequency_per_cm": 247, "ions'_part_of_the_permittivity_33": {"linear": 31.8, "between fields of ±1 MV/cm": 31.9}}}, "monoclinic (P2₁/c)": {"mean_static_permittivity": {"r²SCAN+rVV10": 20.3, "PBEsol": 21.3, "LDA": 19.9, "HSE06": 22.7}, "static_permittivity's_principal_values": {"r²SCAN+rVV10": [17.5, 21.4, 22.2], "PBEsol": [18.1, 22.4, 23.3], "LDA": [17.1, 20.9, 21.7], "HSE06": [18.6, 23.3, 26.1]}, "mean_optical_permittivity": {"r²SCAN+rVV10": 4.77, "PBEsol": 5.16, "LDA": 5.17, "HSE06": 4.37}, "Hill_bulk_and_shear_moduli_GPa": {"r²SCAN+rVV10": [135, 77]}, "gap_eV": {"r²SCAN+rVV10": 3.93, "PBEsol": 3.36, "LDA": 3.41, "HSE06": 5.3}, "lattice_constants_A": {"r²SCAN+rVV10": [5.296, 5.204, 5.263], "PBEsol": [5.311, 5.208, 5.244], "LDA": [5.24, 5.159, 5.213], "HSE06": [5.39, 5.227, 5.196]}, "no_value": {"r²SCAN": "It distorted past our own limits for counting it as that phase. It ended 0.38 Å rms from the pure monoclinic phase, with 7 atoms over 0.7 Å from its sites, and 39% of the way to the polar phase."}, "what_explains_them_in_r²SCAN+rVV10": {"angles_deg": [90.0, 90.0, 98.5], "volume_per_cation_site_A3": 35.87, "density_g_per_cm3": 5.88, "by_element": {"La": {"coordination": 6.4, "bond_A": 2.381, "bader_charge_e": 2.15, "mean_born_charge_e": 4.33, "shift_against_O_pm_per_MV_per_cm": 0.72}, "Zr": {"coordination": 6.5, "bond_A": 2.14, "bader_charge_e": 2.67, "mean_born_charge_e": 5.22, "shift_against_O_pm_per_MV_per_cm": 0.65}, "Ge": {"coordination": 5.3, "bond_A": 1.892, "bader_charge_e": 2.49, "mean_born_charge_e": 4.26, "shift_against_O_pm_per_MV_per_cm": 0.46}, "O": {"coordination": 3.1, "bond_A": 2.125, "bader_charge_e": -1.34, "mean_born_charge_e": -2.61}}, "largest_shear_stress_that_the_held_shape_leaves_GPa": 2.1, "vacancies'_and_guest_anions'_sites": [{"what": "anion vacancy", "bonded_sites": ["Ge", "La", "Zr"], "nearest_dopant_A": 2.1, "nearest_vacancy_A": 2.6}, {"what": "anion vacancy", "bonded_sites": ["Ge", "La", "Zr"], "nearest_dopant_A": 2.1, "nearest_vacancy_A": 2.6}], "effective_polar_frequency_per_cm": 324, "ions'_part_of_the_permittivity_33": {"linear": 16.7, "between fields of ±1 MV/cm": 16.7}}}}, "changes": {"from": "ZrO2, stress-free", "the polar phase's mean static permittivity": {"r²SCAN+rVV10": 1.8, "r²SCAN": 1.4, "PBEsol": 1.9, "HSE06": 1.6, "methods_agree_on_the_sign": "yes"}, "the polar phase's e33, in C/m²": {"r²SCAN+rVV10": 1.03, "r²SCAN": 0.87, "PBEsol": 0.77, "HSE06": 0.75, "methods_agree_on_the_sign": "yes"}, "the polar phase's d33 with its plane clamped, in pm/V": {"r²SCAN+rVV10": 2.42, "r²SCAN": 1.9, "PBEsol": 1.71, "HSE06": 1.45, "methods_agree_on_the_sign": "yes"}, "the tetragonal phase's mean static permittivity": {"r²SCAN+rVV10": -16.0, "r²SCAN": -21.7, "PBEsol": -16.7, "LDA": -7.8, "HSE06": -21.7, "methods_agree_on_the_sign": "yes"}, "the monoclinic phase's mean static permittivity": {"r²SCAN+rVV10": 0.5, "PBEsol": 0.7, "LDA": 0.4, "HSE06": 3.5, "methods_agree_on_the_sign": "yes"}}, "r²SCAN+rVV10_structure_of_the_polar_phase": {"cell_A": [[10.644, 0.0, 0.0], [0.0, 10.288, 0.0], [0.0, 0.0, 10.32]], "fractional_positions": {"La": "0.9990 0.9922 0.9913; 0.5043 0.5103 0.4987; 0.5060 0.2456 0.2480; 0.2512 0.5147 0.7559", "Zr": "0.9905 0.9949 0.5042; 0.9691 0.7228 0.7306; 0.0124 0.7555 0.2600; 0.9776 0.4933 0.0126; 0.9964 0.4862 0.4902; 0.0206 0.2531 0.7502; 0.0193 0.2524 0.2514; 0.7648 0.9989 0.7429; 0.7708 0.9896 0.2491; 0.7385 0.7607 0.0144; 0.7350 0.7652 0.5024; 0.7643 0.4845 0.2578; 0.7293 0.2573 0.9958; 0.7396 0.2524 0.4986; 0.4677 0.9950 0.9898; 0.4982 0.9952 0.5032; 0.5140 0.7606 0.2449; 0.4864 0.4920 0.0064; 0.5123 0.2657 0.7558; 0.2603 0.0124 0.7317; 0.2679 0.9868 0.2605; 0.2318 0.7519 0.0121; 0.2313 0.7615 0.5069; 0.2594 0.4961 0.2498; 0.2361 0.2666 0.0084; 0.2446 0.2628 0.5015", "Ge": "0.7983 0.4610 0.7281; 0.5029 0.7623 0.7469", "O": "0.8435 0.8470 0.8640; 0.8859 0.8582 0.6165; 0.8655 0.8570 0.3760; 0.8809 0.8460 0.1288; 0.8711 0.5815 0.8390; 0.8365 0.5987 0.6024; 0.9216 0.5956 0.3398; 0.8188 0.5976 0.0898; 0.8539 0.3446 0.8584; 0.8979 0.3607 0.6201; 0.8743 0.3521 0.3744; 0.8865 0.3593 0.1241; 0.9304 0.0880 0.8031; 0.8331 0.0982 0.5738; 0.9414 0.0876 0.3274; 0.8189 0.1023 0.0845; 0.5863 0.8591 0.8647; 0.6504 0.9171 0.6077; 0.6160 0.8767 0.3744; 0.6381 0.8952 0.1214; 0.5996 0.6791 0.6355; 0.6695 0.6395 0.3543; 0.5779 0.6564 0.0757; 0.6034 0.3939 0.8818; 0.6639 0.3912 0.6474; 0.6396 0.3820 0.3773; 0.6399 0.3955 0.1212; 0.6791 0.1518 0.8197; 0.5706 0.1697 0.5711; 0.6893 0.1329 0.3441; 0.5705 0.1486 0.0457; 0.2934 0.8998 0.8934; 0.4028 0.8668 0.6512; 0.3623 0.8423 0.3856; 0.3873 0.8548 0.1237; 0.4309 0.6401 0.8417; 0.3328 0.6223 0.5787; 0.4241 0.5975 0.2911; 0.3112 0.5882 0.0601; 0.3660 0.3598 0.8812; 0.3861 0.3486 0.6287; 0.3526 0.3710 0.3771; 0.3742 0.3701 0.1216; 0.4274 0.0963 0.8183; 0.3298 0.0883 0.5621; 0.4366 0.0560 0.3261; 0.3252 0.1021 0.0900; 0.1324 0.8830 0.6431; 0.1140 0.8906 0.3832; 0.1422 0.8762 0.1386; 0.1131 0.6997 0.8590; 0.0798 0.6344 0.5962; 0.1680 0.6478 0.3484; 0.0683 0.6430 0.1024; 0.0955 0.3886 0.8830; 0.1329 0.3779 0.6191; 0.1157 0.3855 0.3726; 0.1323 0.3966 0.1276; 0.1727 0.1506 0.8425; 0.0918 0.1389 0.5917; 0.1890 0.1527 0.3317; 0.0805 0.1657 0.0881"}}, "notes_on_the_results": {"doubts": ["In every method the polar cell lies 27 to 30% of the way from the pure phase to the tetragonal phase, so its piezoelectric constants can be far from an undistorted one's.", "Of two searches for the stress-free polar phase, before any neutral vacancy was added, the less distorted cell was kept, which lay 27% of the way to another phase or variant. The other, at 43%, was 5 meV per formula unit lower in r²SCAN+rVV10.", "In every method the tetragonal cell has distorted with the cell's own period, and only 21 to 62% of the Hf and Zr that could have eight bonds keep them. That can halve its permittivity.", "In HSE06 the monoclinic cell lies 28% of the way from the pure phase to the polar phase, so its permittivity can be far from an undistorted one's."]}, "run_times": ["one phase's search with PET-MAD, and its r²SCAN+rVV10 relaxations in our DFT code, 6 runs (94 atoms): 1,796 to 10,212 s each on 8 vCPUs (AMD EPYC, AMD EPYC 9755, Intel Xeon).", "r²SCAN+rVV10 relaxations and responses to fields and strains, for 3 phases, in our DFT code (94 atoms): 3,127 s on 16 vCPUs (AMD EPYC).", "the phases relaxed again in r²SCAN, in our DFT code, with steps from PET-MAD (94 atoms): 635 s on 8 vCPUs (Intel Xeon).", "r²SCAN relaxations and responses to fields and strains, for 2 phases, in our DFT code (94 atoms): 858 s on 16 vCPUs (AMD EPYC).", "the phases relaxed again in PBEsol, in our DFT code, with steps from PET-MAD (94 atoms): 144 s on 8 vCPUs (Intel Xeon).", "PBEsol relaxations and responses to fields and strains, for 3 phases, in our DFT code (94 atoms): 1,327 s on 16 vCPUs (Intel Xeon).", "the phases relaxed again in LDA, in our DFT code, with steps from PET-MAD (94 atoms): 155 s on 8 vCPUs (AMD EPYC).", "LDA relaxations and responses to fields and strains, for 2 phases, in our DFT code (94 atoms): 544 s on 16 vCPUs (Intel Xeon).", "HSE06 relaxations and responses to fields and strains, for 3 phases, in our DFT code (94 atoms): 15,061 s on 16 vCPUs (AMD EPYC)."]}